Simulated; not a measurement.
{"formula": "BaCa4Zn5", "space_group": "P4/mmm", "property": "plasma frequency and Fermi velocity", "method": {"name": "r²SCAN", "program": "The DFT code and BoltzTraP2 26.3.1", "known_error": "In our tests on 28 metals, its plasma frequencies missed the measured ones by 13% in the median and were mostly too high, most of all in the magnets Fe and FeSn, at 1.7 and 2.6 times the measured."}, "notes": ["BoltzTraP2 interpolated the bands from 546 irreducible k-points. The sums over the Fermi surface are at 300 K, without spin–orbit coupling. The plasma frequency is Drude's, unscreened. All electrons are taken to have one mean free path λ, which isn't calculated. Correlations that make electrons heavier are left out."], "structure": {"cell": {"a": 3.729, "c": 18.72}, "sites": [["Ba", "1a", 0, 0, 0], ["Ca", "2g", 0, 0, 0.2116], ["Ca", "2g", 0, 0, 0.4038], ["Zn", "1d", 0.5, 0.5, 0.5], ["Zn", "2h", 0.5, 0.5, 0.1225], ["Zn", "2h", 0.5, 0.5, 0.3063]], "relaxed_in": "r²SCAN", "starting_structure": "a calculated one from the Alexandria database"}, "values": {"plasma_frequency_eV": 4.73, "rms_fermi_velocity_1e5_m_per_s": 6.0, "resistivity_times_mean_free_path_1e-16_ohm_m2": 14.9, "lowest_plasma_frequency_eV": 3.51, "highest_plasma_frequency_eV": 5.23, "resistivity_times_mean_free_path_along_best_axis_1e-16_ohm_m2": 12.1, "resistivity_times_mean_free_path_along_worst_axis_1e-16_ohm_m2": 26.9}, "ground_state": {"method": "r²SCAN", "program": "dft", "energy_above_hull_meV_per_atom": 43, "magnetic_order": "none"}, "notes_on_the_results": {"notes": ["The plasma frequency is 5.23 eV in the ab plane and 3.51 along c, with a root mean square of 4.73. On their own k-mesh, these sums have 0.62 states per eV and atom at the Fermi level.", "The resistivity times λ is 12.1 × 10⁻¹⁶ Ω m² in the ab plane and 26.9 along c, with a harmonic mean of 14.9."]}, "run_times": {"this_property": ["r²SCAN single point with band energies (10 atoms, 256 k-points, bands at 45 k-points): 22 s on 4 vCPUs (AMD EPYC).", "r²SCAN single point with band energies, 6 runs (10 atoms, 256 k-points): from 13 s (bands at 100 k-points) to 20 s (bands at 546 k-points) on 16 vCPUs (AMD EPYC), summing to 1.7 min.", "BoltzTraP2, band interpolation and Boltzmann transport, 4 runs (10 atoms): from 7 s (10 bands, 45 irreducible k-points) to 14 s (11 bands, 546 irreducible k-points) on 4 vCPUs (AMD EPYC), summing to 38 s.", "Together these used 31 vCPU-minutes."]}}